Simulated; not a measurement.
{"formula": "Fe2Rh", "space_group": "Cmcm", "property": "magnetic ground state among collinear orders", "method": {"name": "r²SCAN", "program": "dft", "known_error": "On metals of V to Ni other than oxides and halides in our tests, it told rightly whether a magnet has a net moment or is an antiferromagnet in 82 of 96, made strong magnets' net moments 14% too large on average, and gave moments to 13 of 22 that have no magnetic order. Its competing phases and elements may have used any of our builds. Put on one zero, their energies agreed within 0.13 meV per atom in nine of ten, but about one magnetic run in fifty ended in another state."}, "notes": ["The moments are spins alone, and a site's is that within a sphere whose radius is about 0.4 of its atom's shortest bond.", "A label such as Fe1 counts that element's sites, in the structure's order.", "Moments that are too large can reverse the polarisation's sign, as they do in iron.", "r²SCAN puts the magnetic metals Cr, Fe and Co too low in energy beside many of their compounds, so one that has been made can seem unstable, most of all where that element is among its competing phases.", "In our tests r²SCAN made most magnetic metals' net moments too large, a few by over half. A weak moment can be several times too large, and even a large one may not be real."], "caution": "Some of these results are doubtful; see the notes after them.", "values": {"magnetic_order": "ferromagnetic", "kind_of_order_is_decided_in_this_method": true, "net_moment_μB_per_formula_unit": 7.04, "magnetisation_T": 2.12, "site_moments_μB": {"Fe1": 3.25, "Fe2": 3.03, "Rh": 1.04}, "spin_polarisation_at_fermi_level_percent": -40, "list_of_orders": [{"order": "parallel spins", "energy_meV_per_magnetic_atom": 0}, {"order": "spins opposed in none of the Fe1–Fe2 pairs at 2.51 Å, none of the Fe2–Fe2 pairs at 2.56 Å, all of the Fe1–Fe1 pairs at 3.04 Å and all of the Fe1–Fe2 pairs at 4.26 Å", "energy_meV_per_magnetic_atom": 132}, {"order": "spins opposed in none of the Fe1–Fe2 pairs at 2.51 Å, half of the Fe2–Fe2 pairs at 2.56 Å, half of the Fe1–Fe1 pairs at 3.04 Å and none of the Fe1–Fe2 pairs at 4.26 Å", "energy_meV_per_magnetic_atom": 225}, {"order": "spins opposed in all of the Fe1–Fe2 pairs at 2.51 Å, half of the Fe2–Fe2 pairs at 2.56 Å, half of the Fe1–Fe1 pairs at 3.04 Å and all of the Fe1–Fe2 pairs at 4.26 Å", "energy_meV_per_magnetic_atom": 353}]}, "structure": {"cell": {"a": 2.935, "b": 12.592, "c": 4.184}, "sites": [["Fe", "4c", 0, 0.0876, 0.25], ["Fe", "4c", 0, 0.7495, 0.25], ["Rh", "4c", 0, 0.417, 0.25]], "relaxed_in": "r²SCAN", "starting_structure": "a calculated one from the Alexandria database"}, "ground_state": {"method": "r²SCAN", "program": "dft", "energy_above_hull_meV_per_atom": 9}, "notes_on_the_results": {"notes": ["By their coarse meshes of k-points, the list's energies can be several meV off.", "The polarisation is averaged over about 0.1 eV, and is negative since it favours the minority spin.", "Another structure of this formula, one from OQMD in space group I4/mmm, lies 5 meV per atom below the crystal.", "This is the lowest state found from 20 collinear starts. The list's distances and energies, per Fe, are from rougher runs with fewer k-points, on the structure relaxed from parallel spins. With the two compared states relaxed and with the full k-points, the best other state lies 125 meV per Fe higher. The list leaves out further states, from +227 up.", "The ground state leaves out spin–orbit coupling, which is strong on Rh, and can change or remove the moments, and with them the order and any gap."]}}